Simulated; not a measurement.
{"formula": "PtInTe4", "space_group": "C2/m", "property": "optical response and colour of a metal", "method": {"name": "r²SCAN+rVV10", "program": "dft", "known_error": "In our tests on 21 metals, its reflectance near 633 nm missed the measured one by 4 percentage points in the median, but by 19 to 28 in copper, TiN and AuAl₂, and in an earlier test by 38 in VN."}, "notes": ["The spectrum is that of independent particles, without local fields or spin–orbit coupling. The free electrons' damping isn't calculated, but taken as 0.1 eV. The transitions between bands are smeared by 0.1 eV, and their lifetimes, which would smooth peaks and dips, are left out.", "A reflectance is a flat surface's at normal incidence, and the colour is that of its mirror reflection in daylight. They and ε are means over polarisations. The film is free-standing and has that mean ε, and the sunlight is AM1.5G. The sphere is far smaller than the wavelength, and a value for a range is a mean over photon energy. The dip is the lowest clear local minimum from 390 to 750 nm, and its place is only rough.", "Local fields would change ε most for light polarised perpendicular to its layers.", "The lowest plasmon is taken as the first energy at which ε₁ rises through zero with an ε₂ under 2, or under 5 if that zero is sharp. The strongest peak of energy loss can lie far higher. Over 8 eV ε₁ often grazes zero, so the plasmon can be many eV wide, and another zero could have counted. Its energy hasn't been tested against measurement."], "structure": {"cell": {"a": 13.05, "b": 4.112, "c": 7.289, "beta": 121.75}, "sites": [["Pt", "2a", 0, 0, 0], ["In", "2d", 0, 0.5, 0.5], ["Te", "4i", 0.1397, 0, 0.8242], ["Te", "4i", 0.37, 0, 0.7336]], "relaxed_in": "r²SCAN+rVV10", "starting_structure": "a calculated one from the Alexandria database"}, "values": {"unscreened_plasma_energy_of_free_electrons_eV": 3.57, "least_unscreened_plasma_energy_over_polarisations_eV": 3.29, "polarisation_of_plasmon_and_onset": "in the direction in which the crystal conducts best", "lowest_plasmon_eV": 17.16, "interband_onset_eV": null, "reflectance_percent": {"450 nm": 55, "550 nm": 59, "633 nm": 58, "650 nm": 58}, "permittivity_at_633_nm": {"ε1": -1.7, "ε2": 26}, "dip_in_reflectance": {"wavelength_nm": 470, "reflectance_percent": 54}, "interband_ε2": {"0.5 eV": 26, "0.75 eV": 29, "1 eV": 28, "1.25 eV": 32, "1.5 eV": 30, "2 eV": 25, "3 eV": 14, "5 eV": 6.8}, "plasmonic_quality_−ε1/ε2_at_633_nm": 0.06, "colour_CIELAB": {"L*": 81, "a*": -1, "b*": 3, "C*": 3}, "sunlight_absorbed_by_an_opaque_piece_percent": 42, "daylight_through_a_10_nm_film_percent": 20, "width_of_hyperbolic_range_eV": 0.0, "absorption_of_a_small_sphere_in_water_um2_per_um3": {"400 to 700 nm": 14, "700 to 1350 nm": 4.2}, "mean_interband_ε2_from_800_to_2500_nm": 30}, "ground_state": {"method": "r²SCAN+rVV10", "program": "dft", "energy_above_hull_meV_per_atom": 70, "magnetic_order": "none"}, "notes_on_the_results": {"notes": ["The free electrons' plasma energy is 3.57 eV (4.0 nearly perpendicular to the bc plane, 3.4 at 9° from c and 3.3 along b). The plasmon is given for light polarised in the direction in which the crystal conducts best. That polarisation's ε₁ first rises through zero at 0.68 eV, but with an ε₂ of 35 that is too damped to count as a plasmon. The lowest zero that is sharp, or has little loss, is the plasmon at 17.16 eV.", "Up to 8 eV, the mean ε₂ of the transitions between bands has a local peak of 32 at 1.3 eV. For light polarised in the direction in which the crystal conducts best, the ε₂ of the transitions between bands is already over 1 at 0.3 eV, the lowest energy that is looked at, so no onset is given. A clear window, in which it stays under 1 just above the plasmon, is looked for only where the plasmon lies under 5 eV.", "At 633 nm, by axis, ε is −6.6 + 33i at 3° from a, −1.5 + 19i along b and 3.1 + 25i nearly perpendicular to the ab plane. Depending on the polarisation, the reflectance runs from 55 to 65%, a contrast of 10 points.", "The absorption of a small sphere of it in water has no strong, clear peak between 0.5 and 5 eV, but rises to 74 μm² per μm³ by 5 eV. The sphere's plasmon needs ε₁ near −3.5 and a small ε₂.", "From 4.87 eV to 5.81 eV, ε₁ is negative for one polarisation and positive for another, and that is the widest of several such stretches. But to count as hyperbolic it has to be larger in size than ε₂ in both, and no such range is 0.05 eV wide. Within that stretch it comes nearest at 5.40 eV, where ε is −1.9 + 4.1i at 4° from a and 0.82 + 6.9i along b."]}, "run_times": {"this_property": ["r²SCAN+rVV10 single point with independent-particle optics (6 atoms, 384 k-points, 96-point k-mesh for the optics, 99 bands, k·p interpolation between the k-points): 83 s on 4 vCPUs (Intel Xeon)."]}}